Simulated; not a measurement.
{"what": "The least recoil energy that knocks O off a surface, as in sputtering and in the ion step of plasma atomic layer etching", "surface": "fluorinated monoclinic HfO₂(-111), with 18.3 F per nm²", "kick": "It's given to the O atom, 50° from the outward normal, towards one azimuth that was drawn at random from those with no atom straight ahead.", "series": "Other records change the material, its ending, the modifier, its coverage, the kicked atoms or the angle.", "method": "Born–Oppenheimer molecular dynamics in plane-wave PAW DFT, with r²SCAN in VASP, a cutoff of 400 eV and no dipole correction. It has Γ alone, Gaussian smearing of 0.08 eV, whose free energy it follows, and the PAW files F, Hf_pv and O.", "search": "The kicked atoms are given one common velocity, and the rest start still, at 0 K. Velocity Verlet moves them on VASP's forces, with no thermostat and a time step that keeps each move under about 0.1 Å. As bonds stretch, the electrons are solved again from spin-polarised starts, and a lower state is taken. A trial near the threshold then goes back to about where that state became the lower. The energy that it still gains is added to the outward motion of the kicked atoms and their ligands. A trial ends once the leading atom has turned back, or has come clear, with whatever it carries, by 2.5 Å more than the covalent radii's sum and at least 4 Å, or by 0.8 Å less once it's over the whole slab and pulled by under 0.2 eV/Å. One that does neither in 1.6 ps or 700 steps, or that nears the slab's next image, counts as not leaving. One that is clear counts as leaving if it has energy to spare. That is its kinetic energy along the normal, less the binding that remains and the numerical drift of the total energy, of which a hot molecule, or one with atoms that weren't kicked, is charged only its rise's share. The binding comes from the slab and the fragment calculated apart, each neutral and as it stands. Kicks are tried until one that takes it off and one that doesn't lie within 6%. That assumes that a stronger kick never does less, which can fail where the atom runs into others or can take them with it. Where that seemed likely, a weaker kick was tried too.", "limits": "This is one site and one direction, and counts only the first flight. What leaves is taken to be neutral, and the electrons stay in their lowest state that was found. Their total spin is free to change, which a real flight may be too quick for, and would then cost more. There are no vibrations, which would spread the threshold, and no spin–orbit coupling, which would lower it for a heavy open-shell atom. It isn't the ion energy at which sputtering begins, since an ion passes on only part of its energy, and that has to be turned outwards.", "check_against_measurements": "Three thresholds in r²SCAN were checked against electron-beam damage. A threshold's largest part is the energy to free an atom, which was checked by 24 elements' cohesive energies, without zero-point or spin–orbit terms. In r²SCAN those are a mean of 0.36 eV (6%) off, and the differences between elements 0.51 eV (25%), of which 94% have the right sign. The three thresholds meet the marks that were set beforehand, and those differences miss theirs, of 20%. Neither check has a surface of this sort, so it's unchecked.", "slab": "Hf₃₆F₄₈O₄₈, over 131 Å². The slab was cut from the bulk crystal, with 3 trilayers, of which the lowest is held. Some of the top layer's O were each exchanged for two F, at places that were sought with the learned potential PET-MAD and ranked in r²SCAN+rVV10. That layer is an oxyfluoride, with about a quarter of the F below the surface. Its back has the same ending, which is held too. A search found a rearranged form of the unmodified surface that r²SCAN+rVV10 puts 1.99 eV a cell lower, which wasn't used. Its lattice is r²SCAN+rVV10's, from our DFT code. Its free atoms were relaxed in r²SCAN in VASP, to a largest force of 0.04 eV/Å.", "threshold_in_r²SCAN": {"eV": 14.0, "between_eV": [13.95, 14.48], "found": "where the spare energy vanishes, by interpolation", "the_O_leaves_just_above_it_as": "O", "ratio_to_the_frozen_removal_energy": 1.41}, "the_kicked_atoms": {"about": "In r²SCAN, before the kick. Bonds are judged by distance, up to 1.25 times the covalent radii's sum, but none is counted between a compound's cations, and only one for an H on a non-metal. Bader's charges scatter by about 0.1 e between like atoms.", "kicked_mass_Da": 16.0, "depth_of_the_O_under_the_highest_atom_Å": 1.84, "bonds_to_the_rest_Å": {"O–Hf": [1.96, 2.01, 2.14]}, "in_the_way": "Going straight, a kicked O would pass 1.50 Å from F 124. They're 3.06 Å apart at rest, and their covalent radii sum to 1.23.", "Bader_charges_e": {"the_kicked_O": -1.24, "mean_of_the_atoms_that_hold_it": {"Hf": 2.72}}, "the_slab's_gap_on_these_k_points_eV": 5.45}, "frozen_removal_energy": {"about": "The energy to take the kicked atoms far away with every atom frozen, theirs and the slab's, as single points on the r²SCAN structure. The slab and the free atoms are each neutral, and each the lowest that a few starting spins led to. The other methods start from r²SCAN's electronic states, and only rVV10 has long-range dispersion. Nothing relaxes, so it's more than a desorption energy.", "eV": {"r²SCAN": 9.9, "r²SCAN+rVV10": 10.01, "PBEsol": 10.17, "RPBE": 9.03, "HSE06": 9.54}, "the_methods": "agree that it costs energy", "spread_eV": 1.14, "spread_%_of_r²SCAN's": 11.5, "moments_in_r²SCAN_μB": {"free O": 2, "the slab that is left": 0.0}}, "trials_in_r²SCAN": [{"kick_eV": 13.22, "outcome": "the O turned back", "after_fs": 92, "steps_calculated": 68, "highest_rise_Å": 2.65, "gained_by_changes_of_spin_state_eV": 0.08, "drift_of_the_total_energy_%_of_the_kick": 1.4}, {"kick_eV": 13.95, "outcome": "O comes clear, but would fall back", "after_fs": 188, "steps_calculated": 91, "highest_rise_Å": 4.53, "kinetic_energy_along_the_normal_eV": 0.12, "binding_that_remains_eV": 0.02, "spare_eV": -0.06, "drift_of_the_total_energy_%_of_the_kick": 1.2}, {"kick_eV": 14.48, "outcome": "O leaves", "after_fs": 90, "steps_calculated": 82, "highest_rise_Å": 4.24, "kinetic_energy_along_the_normal_eV": 0.98, "binding_that_remains_eV": 0.03, "spare_eV": 0.82, "gained_by_changes_of_spin_state_eV": 0.07, "drift_of_the_total_energy_%_of_the_kick": 0.9}, {"kick_eV": 15.02, "outcome": "O leaves", "after_fs": 73, "steps_calculated": 78, "highest_rise_Å": 3.97, "kinetic_energy_along_the_normal_eV": 1.49, "binding_that_remains_eV": 0.04, "spare_eV": 1.34, "gained_by_changes_of_spin_state_eV": 0.08, "drift_of_the_total_energy_%_of_the_kick": 0.8}, {"kick_eV": 17.07, "outcome": "O leaves", "after_fs": 53, "steps_calculated": 55, "highest_rise_Å": 3.71, "kinetic_energy_along_the_normal_eV": 3.21, "binding_that_remains_eV": 0.02, "spare_eV": 3.06, "gained_by_changes_of_spin_state_eV": 0.05, "drift_of_the_total_energy_%_of_the_kick": 0.7}, {"kick_eV": 22.03, "outcome": "O leaves", "after_fs": 41, "steps_calculated": 59, "highest_rise_Å": 3.79, "kinetic_energy_along_the_normal_eV": 6.61, "binding_that_remains_eV": 0.04, "spare_eV": 6.49, "gained_by_changes_of_spin_state_eV": 0.16, "drift_of_the_total_energy_%_of_the_kick": 0.4}], "the_slowest_flight_that_left": {"about": "In r²SCAN, after the kick of 14.48 eV. The rise, the kinetic energy and the pull are along the normal, for the centre of mass of the kicked atoms with any ligands that hung on them, less any that have broken away. Their moment is that within the PAW spheres, which hold only part of it.", "columns": ["fs", "rise_Å", "kinetic_energy_eV", "the_cell's_potential_energy_eV", "pull_back_eV_per_Å", "moment_μB"], "rows": [[6.29, 0.53, 5.66, 2.21, 1.53, 0.0], [12.75, 1.03, 4.01, 6.63, 4.67, 0.0], [20.53, 1.51, 2.57, 9.26, 1.84, 0.67], [30.8, 2.04, 1.9, 10.24, 1.28, 1.16], [41.67, 2.52, 1.37, 11.37, 0.87, 1.33], [54.49, 3.0, 1.09, 11.71, 0.3, 1.46], [70.88, 3.58, 1.0, 11.64, 0.03, 1.57], [85.28, 4.08, 0.98, 11.86, 0.03, 1.57]], "hardest_pull_eV_per_Å": 4.73, "at_a_rise_of_Å": 1.09, "as_O_comes_clear": {"angle_from_the_normal_deg": 23, "kinetic_energy_of_its_sideways_motion_eV": 0.17, "kinetic_energy_of_the_slab_eV": 1.7, "largest_move_of_an_atom_of_the_slab_Å": 0.66}}, "least_energy_of_a_particle_that_could_give_the_kick": {"about": "By the kinematics of one elastic head-on collision, from the r²SCAN threshold. They hold only for one direct hit from behind the atom, as by an electron that has crossed a thin foil, and aren't thresholds for a plasma's ions.", "an_ion_eV": {"He": 21.8, "Ne": 14.2, "Ar": 17.1, "Kr": 26.0, "Xe": 36.1}, "an_electron_keV": 93.4}, "tests_of_the_method": {"The frozen removal energy in r²SCAN on a shifted 2×2 mesh": {"eV": 9.91, "difference_eV": 0.01, "difference_%": 0.1}, "The frozen removal energy in r²SCAN with harder or semicore PAW files at 600 eV": {"eV": 9.8, "difference_eV": -0.1, "difference_%": -1.1}}, "structure": {"about": "In Å, with atoms counted from 0.", "cell": [[11.87, 0.0, 0.0], [-4.945, 11.033, 0.0], [0.0, 0.0, 24.8]], "symbols": ["F", "F", "F", "F", "F", "F", "F", "F", "F", "F", "F", "F", "F", "F", "F", "F", "F", "F", "Hf", "Hf", "Hf", "O", "O", "O", "Hf", "Hf", "Hf", "Hf", "Hf", "Hf", "F", "F", "F", "Hf", "Hf", "Hf", "F", "F", "F", "O", "O", "O", "O", "O", "O", "O", "O", "O", "O", "O", "O", "O", "O", "O", "O", "O", "O", "Hf", "Hf", "Hf", "O", "O", "O", "Hf", "Hf", "Hf", "Hf", "Hf", "Hf", "O", "O", "O", "Hf", "Hf", "Hf", "O", "O", "O", "O", "O", "O", "O", "O", "O", "O", "O", "O", "O", "O", "O", "O", "O", "O", "F", "F", "F", "Hf", "Hf", "Hf", "F", "F", "F", "Hf", "Hf", "Hf", "Hf", "Hf", "Hf", "O", "O", "O", "Hf", "Hf", "Hf", "F", "F", "F", "F", "F", "F", "F", "F", "F", "F", "F", "F", "F", "F", "F", "F", "F", "F"], "positions": [[-1.868, 9.308, 2.0], [3.736, 5.632, 2.0], [9.338, 1.95, 2.002], [0.893, 5.012, 2.549], [6.496, 1.331, 2.55], [7.156, 8.689, 2.55], [2.478, 2.904, 2.79], [3.136, 10.257, 2.793], [8.741, 6.584, 2.793], [-0.059, 2.375, 2.91], [6.208, 6.051, 2.912], [0.603, 9.726, 2.913], [7.902, 3.656, 3.112], [2.297, 7.333, 3.113], [-3.308, 11.009, 3.113], [10.588, 0.273, 3.436], [4.982, 3.952, 3.436], [-0.624, 7.63, 3.437], [-1.566, 9.832, 3.786], [9.644, 2.478, 3.787], [4.039, 6.155, 3.787], [4.238, 0.622, 3.831], [-1.368, 4.301, 3.831], [4.898, 7.978, 3.832], [0.721, 3.875, 4.045], [6.986, 7.552, 4.046], [6.326, 0.195, 4.047], [3.796, 2.488, 4.232], [4.457, 9.844, 4.234], [-1.809, 6.166, 4.234], [2.743, 4.551, 4.499], [8.348, 0.873, 4.5], [-2.862, 8.229, 4.502], [1.144, 7.705, 4.713], [6.749, 4.027, 4.713], [0.484, 0.349, 4.714], [1.806, 2.053, 4.871], [8.072, 5.729, 4.874], [2.467, 9.407, 4.875], [5.873, 2.157, 4.941], [0.267, 5.835, 4.941], [6.533, 9.512, 4.942], [-0.677, 2.062, 5.205], [5.588, 5.74, 5.205], [-0.017, 9.419, 5.206], [8.494, 3.226, 5.455], [2.889, 6.904, 5.455], [-2.716, 10.583, 5.456], [4.469, 10.261, 6.17], [3.808, 2.905, 6.169], [-1.797, 6.584, 6.17], [6.596, 0.2, 6.484], [0.991, 3.877, 6.484], [7.257, 7.554, 6.485], [0.873, 7.608, 6.806], [0.213, 0.253, 6.807], [6.478, 3.93, 6.806], [5.502, 1.972, 7.085], [6.162, 9.327, 7.086], [-0.103, 5.65, 7.085], [4.214, 0.418, 7.277], [4.874, 7.773, 7.277], [-1.392, 4.096, 7.277], [0.363, 9.666, 7.291], [5.968, 5.988, 7.291], [-0.297, 2.311, 7.291], [-2.677, 10.824, 7.507], [2.928, 7.146, 7.507], [8.533, 3.468, 7.507], [-1.582, 9.04, 7.524], [9.629, 1.684, 7.524], [4.023, 5.362, 7.523], [8.345, 0.133, 7.71], [2.74, 3.81, 7.71], [-2.865, 7.488, 7.71], [2.419, 9.207, 7.982], [1.759, 1.852, 7.982], [8.024, 5.529, 7.982], [7.246, 1.907, 8.312], [-3.964, 9.262, 8.313], [1.641, 5.584, 8.313], [4.438, 2.87, 8.631], [5.097, 10.225, 8.632], [-1.168, 6.548, 8.632], [0.395, 9.901, 9.341], [-0.265, 2.545, 9.34], [6.0, 6.222, 9.34], [2.647, 0.048, 9.597], [8.912, 3.725, 9.597], [3.307, 7.403, 9.597], [3.025, 10.978, 9.847], [2.365, 3.623, 9.846], [-3.241, 7.301, 9.846], [0.177, 0.048, 9.953], [6.442, 3.725, 9.953], [0.837, 7.403, 9.952], [2.148, 9.115, 10.067], [7.753, 5.437, 10.066], [1.488, 1.76, 10.067], [5.505, 1.213, 10.33], [6.165, 8.568, 10.329], [-0.101, 4.891, 10.329], [4.446, 3.282, 10.566], [5.106, 10.638, 10.567], [-1.159, 6.96, 10.567], [-3.688, 9.247, 10.772], [7.522, 1.892, 10.773], [1.917, 5.57, 10.771], [9.608, 1.47, 10.954], [4.003, 5.148, 10.953], [-1.603, 8.826, 10.953], [-1.416, 3.291, 11.014], [4.85, 6.969, 11.014], [-0.756, 10.647, 11.014], [3.248, 1.825, 11.345], [-2.357, 5.503, 11.345], [3.908, 9.18, 11.345], [1.006, 9.496, 11.666], [0.347, 2.141, 11.666], [6.611, 5.818, 11.666], [-2.889, 10.723, 11.902], [8.322, 3.368, 11.902], [2.716, 7.045, 11.901], [5.754, 2.876, 12.011], [6.415, 10.23, 12.011], [0.149, 6.554, 12.01], [7.364, 0.771, 12.271], [8.024, 8.124, 12.269], [1.759, 4.448, 12.268], [5.161, 7.492, 12.792], [-1.102, 3.815, 12.791], [4.501, 0.137, 12.792]], "held_atoms": [0, 1, 2, 3, 4, 5, 6, 7, 8, 9, 10, 11, 12, 13, 14, 15, 16, 17, 18, 19, 20, 21, 22, 23, 24, 25, 26, 27, 28, 29, 30, 31, 32, 33, 34, 35, 36, 37, 38, 39, 40, 41, 42, 43, 44, 45, 46, 47], "kicked_atoms": [108], "direction_of_the_kick": [0.684, -0.346, 0.643], "moves_of_over_0.2_Å_by_the_end_of_the_trial_at_14.48_eV": {"O 82": [0.07, 0.21, 0.08], "O 85": [-0.1, -0.22, -0.02], "O 86": [-0.04, -0.2, -0.02], "O 88": [-0.1, -0.13, 0.18], "F 93": [0.12, -0.07, 0.45], "F 100": [0.02, -0.18, -0.25], "O 108": [2.17, -1.61, 4.24], "Hf 111": [0.05, -0.18, 0.1], "F 118": [0.17, 0.36, -0.12], "F 121": [0.36, -0.47, 0.17], "F 124": [-0.12, -0.31, 0.13], "F 126": [0.23, -0.01, 0.01], "F 127": [0.5, -0.33, -0.15], "F 128": [0.36, 0.47, 0.29]}}, "run_times": ["r²SCAN relaxation in VASP (132 atoms): 915 s on 32 vCPUs (AMD EPYC).", "single point in VASP (r²SCAN), 11 runs (131 to 132 atoms): 212 to 1,734 s each on 32 vCPUs (AMD EPYC, Intel Xeon).", "single points of a free atom or molecule in VASP, in several spin states (r²SCAN), 2 runs (1 atoms): 37 to 46 s each on 16 vCPUs (AMD EPYC).", "a leg of a r²SCAN trajectory in VASP, 22 runs (132 atoms): 563 to 8,403 s each on 32 vCPUs (AMD EPYC, Intel Xeon).", "single points in VASP (r²SCAN, r²SCAN+rVV10, PBEsol, RPBE), 2 runs (131 to 132 atoms): 393 to 1,367 s each on 32 vCPUs (AMD EPYC).", "single points of a free atom or molecule in VASP, in several spin states (r²SCAN, r²SCAN+rVV10, PBEsol, RPBE) (1 atoms): 45 s on 16 vCPUs (AMD EPYC).", "r²SCAN single point in VASP, with Bader's charges by critic2 (132 atoms): 245 s on 32 vCPUs (AMD EPYC).", "single points in VASP (r²SCAN, HSE06), 2 runs (131 to 132 atoms): 1,082 to 1,683 s each on 32 vCPUs (AMD EPYC, Intel Xeon).", "single points of a free atom or molecule in VASP, in several spin states (r²SCAN, HSE06) (1 atoms): 55 s on 16 vCPUs (AMD EPYC)."]}